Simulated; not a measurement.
{"formula": "PbVO3Cl", "space_group": "Pnma", "property": "the band gap in LAK, TASK, mTASK or HLE17, semilocal stand-ins for a hybrid", "method": {"name": "a meta-GGA made for gaps, starting from the crystal as relaxed in r²SCAN+rVV10", "program": "VASP 6.6.1", "settings": {"functional": "TASK"}, "run_in": "TASK", "in_general": "Each meta-GGA is self-consistent on the ground state's structure and magnetic order, without spin–orbit coupling. Against measured gaps, our mean signed errors for s–p semiconductors and for insulators over 4.5 eV were: TASK +0.1 and −0.5 eV, mTASK +0.4 and +0.5, LAK −0.2 and −2.4, HLE17 −0.3 and −1.7, and r²SCAN −0.6 and −2.5. All were low for oxides with empty d shells, and TASK averaged −0.7 in oxides and fluorides. VASP gives the levels, and our own scripts find the band edges. Any check in GPAW calls Libxc through a wrapper of our own for LAK and HLE17, and makes some of its PAW files afresh.", "caveats": ["With Tl, Pb or Bi, TASK's gaps lay 0.9 eV over the measured ones on average in our 15 tests, partly for want of spin–orbit coupling."]}, "notes": ["With Tl, Pb or Bi, TASK's gaps lay 0.9 eV over the measured ones on average in our 15 tests, partly for want of spin–orbit coupling."], "values": {"band_gap_in_TASK_in_eV": 2.71, "excess_of_the_least_direct_gap_over_the_band_gap_in_TASK_in_eV": 0.09}, "structure": {"cell": {"a": 10.026, "b": 5.247, "c": 7.093}, "sites": [["Pb", "4c", 0.1743, 0.25, 0.1051], ["V", "4c", 0.0287, 0.25, 0.5684], ["O", "4c", 0.1404, 0.25, 0.7313], ["O", "8d", 0.0894, 0.0061, 0.3875], ["Cl", "4c", 0.3951, 0.25, 0.4461]], "relaxed_in": "r²SCAN+rVV10", "starting_structure": "a measured one from the Crystallography Open Database"}, "notes_on_the_results": {"notes": ["Band gap in TASK, by VASP, on the structure that r²SCAN+rVV10 gave: 2.71 eV, indirect, from a point near k = (0.13, 0, 0) to the zone-boundary point k = (0.5, 0, 0.5). The least direct gap is 2.80 eV, at Γ. Here k is in the reciprocal axes of the conventional cell.", "Band gap in r²SCAN+rVV10 itself, by our DFT code in the ground state: 2.29 eV, indirect, from a point near k = (0.13, 0, 0) to the zone-boundary point k = (0.5, 0, 0.5)."]}, "run_times": {"this_calculation": ["VASP, TASK ground state and band-edge search (24 atoms, 36 k-points): 25 min on 16 vCPUs (AMD EPYC)."]}}